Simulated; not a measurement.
{"formula": "Nb2P5", "space_group": "Pnma", "property": "surface energy and work function", "of": {"face": "(1 0 1)", "terminations": ["half a plane of P, with P at 0.26 Å, 2 P at 0.49 Å, Nb at 0.87 Å, half a plane of P at 1.05 Å and Nb at 2.21 Å beneath it as cut", "half a plane of P, with P at 0.26 Å, Nb at 0.87 Å, half a plane of P at 1.05 Å and Nb at 2.21 Å beneath it as cut"]}, "method": {"name": "r²SCAN on a slab", "program": "dft", "known_error": "In our r²SCAN tests, work functions were 0.2 eV too low on average and up to 0.7 (37 faces of 16 crystals), and five elements' mean surface energies within 21% of measurement; compounds' are untested."}, "notes": ["The surface stress is rough: in our test on one face of a metal, it went from 0.8 to 1.9 N/m with the mesh and the thickness.", "The cut isn't flat, but goes round some atoms.", "The cut breaks 8.0 Nb–P (2.53 to 2.68 Å) and 8.0 P–P (2.16 to 2.24 Å) bonds per nm², for the two new faces together.", "The slab's two sides differ, so its energy and stress are their means, and any pair of numbers is in the order of the terminations.", "The slab is bare and stoichiometric. A learned potential (PET-OMat) chose its cut and starting positions, from which r²SCAN relaxed it, with its middle held. A reconstruction may have been missed, and no other thickness was tried."], "values": {"mean_surface_energy_J_per_m2": 1.17, "work_function_eV": [5.28, 5.21], "mean_tensile_surface_stress_averaged_over_directions_N_per_m": 2.9, "outer_atoms_move_out_from_slab_middle_A": [{"P": -0.32}, {"P": -0.34}]}, "structure": {"cell": {"a": 16.745, "b": 3.383, "c": 7.916}, "sites": [["Nb", "4c", 0.0952, 0.25, 0.1647], ["Nb", "4c", 0.2736, 0.25, 0.1737], ["P", "4c", 0.022, 0.25, 0.8798], ["P", "4c", 0.0403, 0.25, 0.4626], ["P", "4c", 0.1155, 0.25, 0.6844], ["P", "4c", 0.3153, 0.25, 0.4973], ["P", "4c", 0.3149, 0.25, 0.847]], "relaxed_in": "r²SCAN", "starting_structure": "a calculated one from the Materials Project", "slab": {"atoms": 112, "thickness_A": 14.3, "surface_cell": {"a": 6.77, "b": 18.52, "gamma": 90.0}}}, "ground_state": {"method": "r²SCAN", "program": "dft", "energy_above_hull_meV_per_atom": 19, "magnetic_order": "none"}, "notes_on_the_results": {"notes": ["Relaxing forms new P–P bonds of 2.23 Å in place of severed ones, and doubles the face's cell.", "Another cut of this face gives 1.22 J/m², as the mean of its two sides."]}, "run_times": {"this_property": ["The learned potential PET-OMat, first guess at the structure, which DFT may not use (28 atoms): 7 s on 4 vCPUs (Intel Xeon).", "The learned potential PET-OMat, screening and relaxations of candidate slabs, 4 runs (at most 112 atoms): from 54 s (1 face) to 7.7 min (13 faces) on 16 vCPUs (Intel Xeon), summing to 14 min.", "r²SCAN relaxation in a fixed cell, 4 runs (cell with vacuum): from 37 s (28 atoms, 55 k-points, 7 steps) to 4.1 min (112 atoms, 12 k-points, 7 steps) on 16 vCPUs (Intel Xeon), summing to 7.8 min.", "r²SCAN single point, 8 runs: from 23 s (28 atoms, 112 k-points, cell with vacuum) to 3.3 min (112 atoms, 24 k-points, cell with vacuum) on 16 vCPUs (Intel Xeon), summing to 11 min.", "Together these used 8.8 vCPU-hours.", "These runs were for 4 cuts of its faces together."]}}